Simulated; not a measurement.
{"formula": "NaTlMoBr6", "space_group": "P-31c", "property": "magnetocrystalline anisotropy and orbital moments", "method": {"name": "r²SCAN with spin–orbit coupling, in the projected form, by second variation, without the spins' canting", "program": "dft", "known_error": "On insulators with first-row d³ or high-spin d⁵ ions in our tests, it missed the measured anisotropy by up to 0.35 meV per magnetic atom. On eight of those in the DFT code, second variation missed by up to 0.13 meV, which was half of that crystal's measured value, and gave the wrong sign for one with a tiny anisotropy. r²SCAN has no unique form for spins that can tilt. On 60 random magnets with small cells, in the DFT code but with older PAW data and coarser k-meshes, the spin–orbit part in its multicollinear form, which we trust less, differed from the projected form's by a median of 21%, and had the other sign for 6."}, "notes": ["With so heavy an element, second variation can be a third off a self-consistent result.", "With 4d and 5d ions we have set three insulators against measurements, whose sizes are uncertain by a factor of two or three. For SrRu₂O₆ and NaOsO₃ r²SCAN gave the measured easy axis, but a smaller size, by up to about five times, or fifteen with canting left out. For (NH₄)₂ReF₆, with rubidium standing in for its ammonium, it gave about twice the size that a powder's susceptibility suggests, and the other sign.", "The anisotropy is for 0 K, and includes the dipolar energy. We haven't tested the orbital moments against measurements.", "The remaining notes are on the crystal's structure and ground state.", "r²SCAN+U+rVV10 can choose the wrong magnetic order, or give one to a crystal that really has none."], "caution": "The crystal's structure or ground state is in some doubt; see the notes after the results.", "values": {"anisotropy_constant_MJ_per_m3": 0.056, "anisotropy_energy_meV_per_magnetic_atom": 0.094, "easy_axis": "c", "direction_is_clear_of_the_known_error": false, "orbital_moments_μB": {"spins along c": {"Tl": 0.003, "Mo": -0.036, "Br": 0.006}, "spins along [110]": {"Tl": 0.001, "Mo": -0.033, "Br": 0.004}}}, "structure": {"cell": {"a": 7.194, "c": 12.134}, "sites": [["Na", "2c", "1/3", "2/3", 0.25], ["Tl", "2a", 0, 0, 0.25], ["Mo", "2d", "2/3", "1/3", 0.25], ["Br", "12i", 0.0358, 0.3731, 0.6242]], "relaxed_in": "r²SCAN+U+rVV10 (U = 2.7 eV on Mo)", "starting_structure": "a calculated one from the Alexandria database"}, "ground_state": {"method": "r²SCAN+U+rVV10", "program": "dft", "energy_above_hull_meV_per_atom": 26, "magnetic_order": "antiferromagnetic"}, "notes_on_the_results": {"notes": ["In the calculated order, spins are parallel out to 7.19 Å, and opposed in all of the Mo–Mo pairs at 7.35 Å and in all at 10.29 Å. The real crystal's pattern can be another.", "Spin–orbit coupling is added to the collinear state by second variation. In r²SCAN the spin moments within atomic spheres are Tl ±0.16, Mo ±1.99, Br ±0.04 μB. This calculation leaves out the U, so its moments and gap differ from the ground state's. Without spin–orbit coupling, and on a rough k-mesh, the gap is about 0.8 eV.", "The easiest direction comes out as c. Spins along [110] cost 0.094 meV per magnetic atom more, and along [1 −1 0], the hardest, 0.094. The barrier between the first two is K = 0.056 MJ/m³. In our tests on insulators semilocal functionals have missed by as much as this K, so which direction is easiest is in some doubt.", "In meV per magnetic atom, the energy along [110] less that along c is made of +0.099 from spin–orbit coupling in second variation and −0.004 from the dipolar fields between the atoms (without a sample's shape). Half the change in each element's spin–orbit energy is Na +0.000, Tl −0.059, Mo +0.076, Br +0.071. That splits what two elements cause together equally between them, and would add up to the first part if second order were exact.", "Orbital moments are means over a site's atoms, projected on orthogonalised (Löwdin) atomic orbitals, in second variation, and positive where parallel to the atom's spin.", "The dipolar part is summed over the spin density of the run without spin–orbit coupling. It leaves out each atom's field on itself, taking an atom to be all the points that lie nearest to it.", "In its projected form, r²SCAN sees the spin density only along the direction that is being tested, so a tilt of the spins away from that direction has no exchange field. Symmetry lets the spins cant when they lie along some of these directions. The projected form leaves out the energy of that canting, which can exceed the whole anisotropy, and reverse its sign. Second variation in the multicollinear form, which includes canting but can also give an ion a false anisotropy, above all one of spin ½, would make the whole energy along [110] less that along c +0.077 meV per magnetic atom, in place of +0.094.", "The finest k-mesh has 256 points, with a smearing of 0.05 eV. The directions are compared by their free energies at that smearing. The PAW data and the cutoff, of 495 eV, are the defaults of the DFT code.", "The remaining notes are on the crystal's structure and ground state.", "The crystal's relaxation moved far from the starting structure.", "The gap in r²SCAN+U+rVV10 may be too narrow, but a U on Mo or W can also open a gap in a crystal that is really a metal."]}, "run_times": {"this_property": ["r²SCAN single point (18 atoms, 32 k-points, spin-polarised): 54 s on 8 vCPUs (Intel Xeon).", "NumPy and SciPy, dipolar sum over the spin density: 20 s on 8 vCPUs (Intel Xeon).", "r²SCAN single point with force-theorem magnetic anisotropy, continued from the converged state, 3 runs (18 atoms, 32 k-points, spin-polarised): from 68 s to 7.0 min (256-point k-mesh for the non-self-consistent bands) on 8 vCPUs (Intel Xeon), summing to 15 min.", "Together these used 2.2 vCPU-hours."]}}